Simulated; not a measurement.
{"material": "Zr₃Cu₄Si₂ on GaSb(001)", "family": "metallic compounds on III–V and II–VI semiconductors", "design": {"semiconductor": "GaSb", "face": "(001)", "contact": "Zr3Cu4Si2"}, "name": "Zr₃Cu₄Si₂ on GaSb(001)", "semiconductor": "GaSb", "semiconductor_face": "(001)", "contact": "Zr3Cu4Si2", "contact_structure": "relaxed from COD 1539121", "contact_space_group": "P-62m", "spin": "none, so any magnetic order is left out", "terminating_element": null, "segregated_element": null, "method": "Periodic cells of alternating semiconductor and contact, each with two interfaces and its own orientation of the contact, which takes the strain. The learned potential PET-MAD chose each cell's endings and arrangement. Our DFT code then relaxed all but the semiconductor's middle in r²SCAN (PAW, 480 eV). A barrier joins r²SCAN's Fermi level to the bulk's HSE06 band edges through the electrostatic potential in that middle, with spin–orbit coupling in the valence edge. It and the interface energy are means of the cell's two interfaces. The interface energy is against the bulk semiconductor and the strained contact, whose strain energy is the learned potential's, at the chemical potentials given, and against the pure element for any added atoms. A relaxation has settled once its forces are under 0.12 eV/Å and the next step promises under 0.03 eV, or once they are under 0.35 eV/Å and two steps have gained under 0.03 eV.", "check_against_measurements": {"summary": "This method failed its comparison with measurements on such contacts. Against 47 published barriers of cleanly laid contacts on III–V crystals, nearly all pure metals and two on an antimony-covered face, it was 0.30 eV off (root mean square), and 0.19 eV too low on average. The difference between two contacts on one crystal was 0.22 eV off, which is worse than the 0.17 eV of predicting none, though the difference between two semiconductors under one metal did beat that. These compounds, the ordered alloys and interface energies are unchecked. So these values are this method's, and aren't known to be a real contact's.", "properties": {}}, "notes": ["every interface is clean and at 0 K; the search lets the outer 3 to 4 Å of each crystal mix, which for a reactive metal can take up most or all of the contact, as that may be only 11 Å thick", "the search is short and can miss the lowest arrangement, and the barriers have no image lowering or band bending", "the k-mesh is shifted to leave out the zone's centre, so states at a band's very edge aren't sampled; a negative barrier means that the Fermi level lies in the band, and its size is rough", "VASP supplied the band edges' small steps from the k-mesh to the true extrema, and the spin–orbit shift"], "caution": "Some of these results are doubtful; see the notes after them.", "electron_barrier_eV": 0.41, "hole_barrier_eV": 0.13, "hse06_band_gap_eV": 0.54, "interface_energy_J_per_m2": 0.64, "values_are": "means over the cells", "cells_without_a_result": 0, "barrier_standard_error_eV": 0.14, "barrier_standard_error_is": "from the 0.14 eV by which such a contact's cells usually scatter", "chemical_potentials_against_the_elements_eV": {"Ga": -0.23, "Sb": -0.23, "Zr": -0.57, "Cu": -0.42, "Si": -0.85}, "cells": [{"contact_face": "(10-10)", "contact_strains_percent": [2.5, -3.1], "area_angstrom2": 75.2, "formula": "Cu25Ga32Sb31Si12Zr26", "electron_barrier_eV": 0.41, "hole_barrier_eV": 0.13, "interface_energy_J_per_m2": 0.64, "rough_electron_barriers_at_the_semiconductors_upper_and_lower_faces_from_the_field_in_its_middle_eV": [0.52, 0.3], "k_mesh": [4, 2, 1], "largest_force_eV_per_angstrom": 0.098, "relaxation_settled": true, "thickest_mixed_layer_angstrom": 2.0, "contact_atoms": 63, "contact_atoms_over_3.6_angstrom_from_the_semiconductors": 37, "structure_from_the_learned_potential": {"lattice_angstrom": [[4.336, 4.336, 0.0], [-8.672, 8.672, 0.0], [-4.25, 2.545, 36.432]], "species": ["Cu", "Zr", "Zr", "Cu", "Cu", "Zr", "Cu", "Cu", "Cu", "Cu", "Cu", "Cu", "Si", "Si", "Si", "Zr", "Zr", "Zr", "Zr", "Zr", "Zr", "Ga", "Ga", "Ga", "Sb", "Ga", "Sb", "Sb", "Sb", "Zr", "Ga", "Ga", "Ga", "Ga", "Sb", "Sb", "Sb", "Sb", "Ga", "Ga", "Ga", "Ga", "Sb", "Sb", "Sb", "Sb", "Ga", "Ga", "Ga", "Ga", "Sb", "Sb", "Sb", "Sb", "Ga", "Ga", "Ga", "Ga", "Sb", "Sb", "Sb", "Sb", "Ga", "Ga", "Ga", "Ga", "Sb", "Sb", "Sb", "Sb", "Ga", "Ga", "Ga", "Ga", "Sb", "Sb", "Sb", "Sb", "Zr", "Ga", "Ga", "Sb", "Ga", "Cu", "Sb", "Sb", "Ga", "Zr", "Zr", "Zr", "Zr", "Zr", "Zr", "Si", "Si", "Si", "Cu", "Cu", "Cu", "Cu", "Cu", "Cu", "Cu", "Zr", "Cu", "Zr", "Zr", "Cu", "Cu", "Cu", "Cu", "Si", "Si", "Si", "Zr", "Zr", "Zr", "Zr", "Zr", "Zr", "Si", "Si", "Si", "Cu", "Cu", "Cu"], "cartesian_positions_angstrom": [[-1.704, 6.515, -15.458], [1.264, 6.538, -15.451], [-1.682, 9.504, -15.435], [1.211, 3.621, -15.437], [-1.258, 4.033, -15.432], [-4.526, 12.36, -15.408], [-7.028, 9.853, -15.4], [-4.584, 9.428, -15.376], [-4.159, 6.966, -15.371], [-3.252, 4.919, -14.163], [-6.199, 7.882, -14.079], [-0.316, 2.043, -14.064], [-0.591, 7.649, -13.743], [2.344, 4.737, -13.673], [-3.49, 10.586, -13.587], [-0.363, 4.898, -13.15], [-6.211, 10.728, -13.079], [-3.311, 7.839, -13.06], [-2.56, 2.734, -12.287], [-5.468, 5.567, -12.295], [-8.541, 8.596, -11.9], [-2.762, 5.486, -11.771], [0.111, 2.605, -11.57], [-0.87, 7.04, -11.347], [-5.696, 8.265, -11.364], [-3.858, 10.314, -11.092], [1.712, 4.593, -10.693], [-2.121, 8.662, -9.714], [-2.242, 3.949, -9.671], [-6.324, 10.597, -9.661], [-8.302, 8.573, -8.93], [-4.681, 8.643, -8.522], [0.098, 4.262, -8.448], [-4.311, 4.344, -8.147], [0.073, 2.014, -7.016], [0.001, 6.404, -6.851], [-4.357, 6.591, -6.853], [-4.374, 10.935, -7.015], [-6.504, 6.504, -5.366], [2.168, 2.168, -5.366], [-2.168, 2.168, -5.366], [-2.168, 6.504, -5.366], [-6.504, 8.672, -3.833], [2.168, 4.336, -3.833], [-2.168, 4.336, -3.833], [-2.168, 8.672, -3.833], [-4.336, 4.336, -2.3], [-4.336, 8.672, -2.3], [0.0, 0.0, -2.3], [0.0, 4.336, -2.3], [-4.336, 6.504, -0.766], [-4.336, 10.84, -0.766], [0.0, 2.168, -0.766], [0.0, 6.504, -0.766], [-2.168, 2.168, 0.766], [-2.168, 6.504, 0.766], [-6.504, 6.504, 0.766], [2.168, 2.168, 0.766], [-2.168, 4.336, 2.3], [-2.168, 8.672, 2.3], [-6.504, 8.672, 2.3], [2.168, 4.336, 2.3], [0.0, 0.0, 3.833], [0.0, 4.336, 3.833], [-4.336, 4.336, 3.833], [-4.336, 8.672, 3.833], [0.0, 2.168, 5.366], [0.0, 6.504, 5.366], [-4.336, 6.504, 5.366], [-4.336, 10.84, 5.366], [-6.511, 6.424, 6.881], [2.155, 2.235, 6.893], [-2.118, 2.271, 6.95], [-2.192, 6.357, 6.94], [-6.607, 8.658, 8.317], [-2.049, 8.534, 8.431], [2.119, 4.452, 8.49], [-1.967, 4.329, 8.737], [0.167, 6.663, 9.741], [-4.381, 8.152, 9.735], [-0.024, 0.686, 9.969], [-4.611, 4.915, 11.072], [-7.191, 7.671, 11.387], [-1.627, 1.894, 11.412], [0.975, 4.333, 11.478], [-4.804, 10.24, 11.473], [-2.018, 7.285, 11.67], [-1.825, 4.574, 12.064], [1.104, 1.635, 12.398], [-4.64, 7.473, 12.455], [0.415, 6.756, 13.175], [3.308, 3.881, 13.23], [-2.468, 9.661, 13.247], [-1.217, 2.288, 13.698], [-4.058, 5.108, 13.795], [-7.006, 8.031, 13.871], [-2.394, 6.747, 14.18], [0.41, 3.928, 14.192], [-5.349, 9.682, 14.249], [2.013, 5.475, 15.492], [-3.348, 8.759, 15.512], [2.428, 3.011, 15.509], [-0.43, 5.899, 15.508], [-2.248, 4.049, 15.512], [-0.875, 8.339, 15.529], [0.575, 1.219, 15.553], [-5.157, 6.93, 15.57], [-3.792, 11.233, 15.575], [0.445, 3.908, 16.87], [-2.43, 6.777, 16.859], [-5.34, 9.687, 16.89], [-1.223, 2.248, 17.35], [-4.085, 5.117, 17.337], [-6.999, 8.034, 17.345], [0.414, 6.748, 17.823], [-2.473, 9.638, 17.822], [3.287, 3.868, 17.826], [-1.758, 4.582, 18.718], [-4.64, 7.472, 18.711], [1.12, 1.698, 18.74], [0.939, 4.417, 19.204], [-1.919, 7.286, 19.184], [-4.825, 10.199, 19.203], [-1.724, 1.732, 19.682], [-4.594, 4.605, 19.667], [-7.508, 7.514, 19.659]]}, "structure_relaxed_in_r2scan": {"lattice_angstrom": [[4.336, 4.336, 0.0], [-8.672, 8.672, 0.0], [-4.239, 2.565, 36.499]], "species": ["Cu", "Zr", "Zr", "Cu", "Cu", "Zr", "Cu", "Cu", "Cu", "Cu", "Cu", "Cu", "Si", "Si", "Si", "Zr", "Zr", "Zr", "Zr", "Zr", "Zr", "Ga", "Ga", "Ga", "Sb", "Ga", "Sb", "Sb", "Sb", "Zr", "Ga", "Ga", "Ga", "Ga", "Sb", "Sb", "Sb", "Sb", "Ga", "Ga", "Ga", "Ga", "Sb", "Sb", "Sb", "Sb", "Ga", "Ga", "Ga", "Ga", "Sb", "Sb", "Sb", "Sb", "Ga", "Ga", "Ga", "Ga", "Sb", "Sb", "Sb", "Sb", "Ga", "Ga", "Ga", "Ga", "Sb", "Sb", "Sb", "Sb", "Ga", "Ga", "Ga", "Ga", "Sb", "Sb", "Sb", "Sb", "Zr", "Ga", "Ga", "Sb", "Ga", "Cu", "Sb", "Sb", "Ga", "Zr", "Zr", "Zr", "Zr", "Zr", "Zr", "Si", "Si", "Si", "Cu", "Cu", "Cu", "Cu", "Cu", "Cu", "Cu", "Zr", "Cu", "Zr", "Zr", "Cu", "Cu", "Cu", "Cu", "Si", "Si", "Si", "Zr", "Zr", "Zr", "Zr", "Zr", "Zr", "Si", "Si", "Si", "Cu", "Cu", "Cu"], "cartesian_positions_angstrom": [[-1.705, 6.516, -15.462], [1.258, 6.542, -15.46], [-1.664, 9.489, -15.459], [1.199, 3.623, -15.472], [-1.271, 4.033, -15.424], [-4.528, 12.37, -15.442], [-7.042, 9.847, -15.434], [-4.586, 9.418, -15.417], [-4.174, 6.949, -15.426], [-3.259, 4.913, -14.164], [-6.206, 7.848, -14.112], [-0.342, 2.028, -14.084], [-0.587, 7.639, -13.731], [2.331, 4.704, -13.695], [-3.497, 10.559, -13.633], [-0.366, 4.861, -13.151], [-6.257, 10.686, -13.126], [-3.318, 7.773, -13.162], [-2.579, 2.704, -12.248], [-5.467, 5.533, -12.261], [-8.564, 8.561, -11.948], [-2.763, 5.468, -11.728], [0.1, 2.569, -11.506], [-0.89, 7.046, -11.342], [-5.697, 8.257, -11.44], [-3.858, 10.279, -11.096], [1.695, 4.575, -10.641], [-2.098, 8.677, -9.677], [-2.219, 3.935, -9.644], [-6.33, 10.572, -9.697], [-8.24, 8.554, -8.919], [-4.664, 8.648, -8.513], [0.097, 4.291, -8.394], [-4.288, 4.385, -8.127], [0.063, 2.025, -7.01], [-0.004, 6.442, -6.829], [-4.344, 6.621, -6.829], [-4.357, 10.943, -7.005], [-6.504, 6.504, -5.366], [2.168, 2.168, -5.366], [-2.168, 2.168, -5.366], [-2.168, 6.504, -5.366], [-6.504, 8.672, -3.833], [2.168, 4.336, -3.833], [-2.168, 4.336, -3.833], [-2.168, 8.672, -3.833], [-4.336, 4.336, -2.3], [-4.336, 8.672, -2.3], [0.0, 0.0, -2.3], [0.0, 4.336, -2.3], [-4.336, 6.504, -0.766], [-4.336, 10.84, -0.766], [0.0, 2.168, -0.766], [0.0, 6.504, -0.766], [-2.168, 2.168, 0.766], [-2.168, 6.504, 0.766], [-6.504, 6.504, 0.766], [2.168, 2.168, 0.766], [-2.168, 4.336, 2.3], [-2.168, 8.672, 2.3], [-6.504, 8.672, 2.3], [2.168, 4.336, 2.3], [0.0, 0.0, 3.833], [0.0, 4.336, 3.833], [-4.336, 4.336, 3.833], [-4.336, 8.672, 3.833], [0.0, 2.168, 5.366], [0.0, 6.504, 5.366], [-4.336, 6.504, 5.366], [-4.336, 10.84, 5.366], [-6.511, 6.451, 6.876], [2.16, 2.264, 6.869], [-2.111, 2.262, 6.939], [-2.193, 6.333, 6.945], [-6.533, 8.709, 8.283], [-2.053, 8.548, 8.391], [2.123, 4.445, 8.485], [-1.912, 4.313, 8.76], [0.184, 6.611, 9.696], [-4.338, 8.118, 9.751], [0.004, 0.685, 9.909], [-4.67, 4.863, 11.138], [-7.202, 7.639, 11.34], [-1.635, 1.895, 11.415], [0.961, 4.369, 11.536], [-4.831, 10.251, 11.471], [-2.046, 7.247, 11.622], [-1.842, 4.56, 12.053], [1.076, 1.632, 12.348], [-4.679, 7.479, 12.431], [0.38, 6.738, 13.209], [3.278, 3.876, 13.266], [-2.485, 9.606, 13.256], [-1.226, 2.291, 13.716], [-4.066, 5.093, 13.815], [-7.042, 8.015, 13.834], [-2.408, 6.739, 14.173], [0.405, 3.915, 14.216], [-5.379, 9.664, 14.271], [2.022, 5.483, 15.521], [-3.358, 8.757, 15.518], [2.426, 3.01, 15.526], [-0.436, 5.901, 15.529], [-2.248, 4.079, 15.535], [-0.88, 8.344, 15.555], [0.596, 1.218, 15.561], [-5.166, 6.944, 15.547], [-3.783, 11.24, 15.581], [0.443, 3.905, 16.904], [-2.448, 6.775, 16.889], [-5.355, 9.682, 16.915], [-1.222, 2.248, 17.364], [-4.102, 5.119, 17.358], [-7.006, 8.019, 17.365], [0.398, 6.735, 17.824], [-2.501, 9.626, 17.814], [3.269, 3.857, 17.826], [-1.774, 4.574, 18.77], [-4.669, 7.453, 18.776], [1.112, 1.682, 18.777], [0.942, 4.413, 19.244], [-1.934, 7.291, 19.216], [-4.831, 10.19, 19.24], [-1.733, 1.741, 19.701], [-4.615, 4.612, 19.691], [-7.516, 7.514, 19.69]]}}], "notes_on_the_results": {"notes": ["the chemical potentials given are in the middle of the range that the two crystals allow; the search could add or remove atoms at those, as if from a reservoir, and the interface energy includes what that gained; had the two crystals been their only source, with pure elements left over, the same cells would give about 1.6 J/m², or less if those elements reacted in turn", "in its cell the two crystals have mixed, so the interface isn't abrupt: the barrier there is that of the mixed layer found, and not of the contact's own crystal and face, and the interface energy includes the heat of that reaction, as far as this thin cell and short search let it go", "the calculated gap is 0.2 to 0.4 eV narrower than the measured one"]}, "run_times": ["structure search with the learned potential PET-MAD (126 atoms): 695 s on 16 vCPUs (AMD EPYC).", "r²SCAN relaxation in our DFT code (126 atoms): 122 s on 16 vCPUs (AMD EPYC).", "r²SCAN single point in our DFT code (126 atoms): 1,156 s on 16 vCPUs (Intel Xeon)."]}